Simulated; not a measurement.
{"material": "Two layers of SnSSe (S–Sn–Se from the bottom), parallel", "series": ["One layer on SnSSe (S–Sn–Se from the bottom), parallel, on a common lattice: the upper layer changes", "SnSSe (S–Sn–Se from the bottom) on one layer, parallel, on a common lattice: the lower layer changes"], "method": "Plane-wave PAW DFT in VASP, with static nuclei and a dipole correction, for a free-standing stack. It's relaxed in r²SCAN+rVV10 at 380 eV and 12×12 k-points, and again in each of rev-vdW-DF2, optB86b-vdW and LDA, on that method's own lattice. The lattice is the lone layer's. HSE06-D3(BJ) gives single points on the r²SCAN+rVV10 structures, at 350 eV and 9×9 k-points. Levels are generalised Kohn–Sham ones, on the mesh and the lines of symmetry, or for HSE06 on its mesh and at the main method's edges and valleys. Spin–orbit coupling is left out unless it's named, and starts with spin were tried in r²SCAN+rVV10. Each layer's type of structure is assumed, and it may never have been made in that form. The whole upper layer is shifted along the cell's long diagonal, and at each shift only its mean place in the plane is held. Each stacking keeps its symmetry, which in the hollows is threefold. Barriers and stresses are read from a Fourier series through those energies and slopes. Real bilayers switch by moving their walls, so the barrier gives no coercive field. The FFT grids are set by hand, so that compared runs share them, and VASP warns wherever one is under its accurate size.", "definitions": "In the eclipsed stacking the facing anions lie over each other, and the hollow ones are a third and two thirds of the cell's long diagonal from it. A stacking's letters are its planes' sites from the bottom, with capitals for the anions and a space between layers. Two layers are parallel if the sites run the same way from the first plane of each to its second. The binding energy is against the layers alone on the same lattice, per area of one interface, and a spacing is between the facing planes of atoms. The potential's step is the electrostatic potential in the vacuum above less that below, and so is positive where the dipole points up. An electron's vacuum level is that much higher below than above. The polarisation is the dipole per area, which is ε₀ times the step. The moved electrons are those that cross the middle of a gap as the layers are put together.", "known_errors": ["Against measurements, r²SCAN+rVV10's mean absolute error, as a share of their mean, is 16% for the steps of BN's and four dichalcogenides' parallel stacks of 2 to 6 layers (chiefly Wang et al., arXiv:2108.07659, and Cao et al., arXiv:2407.20303; 14 values, mostly too low; 18% in changes between like cases, with 13 of 16 the right way; mark met); 2.8% for a BN bilayer's steps up to 1.7 GPa (arXiv:2609.30491; 5 values, mostly too high; 13% in changes between like cases, with 10 of 10 the right way; mark met); 6% for the splittings at K between the layers of WSe₂ (2 values; 36% in changes between like cases, with 1 of 1 the right way; mark met); 7% for bilayers' shear modes (10 values, mostly too low; 29% in changes between like cases, with 4 of 4 the right way; mark met); 6% for their breathing modes (7 values, mostly too low; 48% in changes between like cases, with 5 of 5 the right way; mark met); 51% for a shear wall's width in WS₂ (Weston et al., arXiv:1911.12664, who don't define it; 1 value, too high; mark missed); 0.3% for hexagonal layers' lattice constants, against their bulk crystals' (11 values, mostly too high; 2.2% in changes between like cases, with 53 of 53 the right way; mark met); 1.6% for the distances between layers' middles, against their bulk crystals' (13 values, mostly too high; 3.4% in changes between like cases, with 67 of 67 the right way; mark met). The marks are our own, and were set beforehand.", "Barriers and binding energies weren't checked against measurements. In an early sample of these bilayers, the bridge's energy differs from the RPA's by 6% (40 cases, and 30% at worst) in r²SCAN+rVV10, and by 77% (40 cases, mostly above, and 124% at worst) in HSE06-D3(BJ). Neither the RPA nor HSE06-D3(BJ) has its own spacings, on which that energy depends steeply.", "The LDA has no long-range dispersion. Its binding energies in an early sample of bilayers differ from r²SCAN+rVV10's by 34% (144 cases, mostly below, and 50% at worst).", "In an early sample, Quantum ESPRESSO differs from VASP by 7% (47 cases, mostly below, and at worst −9.9 against +1.9 mV) in the step, and 11% (56 cases, mostly below, and 18% at worst) in the bridge's energy. Each such percentage is the sum of the differences' sizes over the sum of the values'. A later case can differ by more than the sample's worst.", "A Janus layer's own step differs between the codes through Quantum ESPRESSO's potentials, which were made for PBE. In one MoSSe layer its step is 11% under VASP's with PseudoDojo's and 5% over with SG15's, while harder potentials move VASP's by under 2%.", "Band edges and gaps weren't checked against measurements. These methods' gaps, HSE06's included, are usually under a free layer's quasiparticle gap."], "layers_from_the_bottom": [{"layer": "SnSSe (S–Sn–Se from the bottom)", "structure": "octahedral (T)", "r²SCAN+rVV10": {"own_lattice_constant_A": 3.736, "strain_percent": 0.0, "size_of_its_own_step_V": 0.301}}], "symmetry": "The two hollow stackings aren't related by symmetry, so they can differ in energy, and their dipoles needn't be opposite.", "lattice_constant_A": {"r²SCAN+rVV10": 3.736, "rev-vdW-DF2": 3.758, "optB86b-vdW": 3.751, "LDA": 3.696}, "binding_energy_in_the_lower_hollow_meV_per_A2": {"r²SCAN+rVV10": 15.9, "LDA": 12.44}, "stackings": {"first hollow": {"sites": "AbC AbC", "spacing_A": {"r²SCAN+rVV10": 3.085, "rev-vdW-DF2": 2.907, "optB86b-vdW": 2.92, "LDA": 2.734}, "potential's_step_mV": {"r²SCAN+rVV10": 525.7, "rev-vdW-DF2": 515.3, "optB86b-vdW": 524.4, "LDA": 439.2, "HSE06-D3(BJ)": 579.7}, "upward_force_left_on_the_upper_layer_eV_per_A_per_cell": {"HSE06-D3(BJ)": -0.098}, "electrons_moved_up_1e12_per_cm2": {"r²SCAN+rVV10": [2.64]}, "shear_mode_of_rigid_layers_per_cm": {"r²SCAN+rVV10": 17.4, "rev-vdW-DF2": 20.0, "optB86b-vdW": 19.8, "LDA": 22.7}, "breathing_mode_of_rigid_layers_per_cm": {"r²SCAN+rVV10": 28.1, "rev-vdW-DF2": 28.7, "optB86b-vdW": 28.7, "LDA": 30.9}, "gap_eV": {"r²SCAN+rVV10": 1.091, "rev-vdW-DF2": 0.69, "rev-vdW-DF2 with spin–orbit coupling": 0.554, "optB86b-vdW": 0.697, "LDA": 0.72, "HSE06": 1.474}, "valence_and_conduction_edges_against_the_vacuum_above_eV": {"r²SCAN+rVV10": [-6.158, -5.067], "rev-vdW-DF2": [-6.009, -5.319], "rev-vdW-DF2 with spin–orbit coupling": [-5.861, -5.307], "optB86b-vdW": [-5.951, -5.255], "LDA": [-6.009, -5.289], "HSE06": [-6.34, -4.866]}, "their_places": {"r²SCAN+rVV10": ["0.04 of the way from Γ to M, with 99% and 1% on the layers from the bottom", "M, with 12% and 88% on the layers from the bottom"], "rev-vdW-DF2 with spin–orbit coupling": ["Γ, with 98% and 2% on the layers from the bottom", "M, with 23% and 77% on the layers from the bottom"], "HSE06": ["0.04 of the way from Γ to M, with 99% and 1% on the layers from the bottom", "M, with 9% and 91% on the layers from the bottom"]}}, "second hollow": {"sites": "AbC BcA", "energy_over_the_first_hollow_meV_per_cell": {"r²SCAN+rVV10": 12.7, "optB86b-vdW": 24.45, "LDA": 35.03, "HSE06-D3(BJ)": 21.37}, "spacing_A": {"r²SCAN+rVV10": 3.182, "rev-vdW-DF2": 3.081, "optB86b-vdW": 3.084, "LDA": 2.941}, "potential's_step_mV": {"r²SCAN+rVV10": 574.9, "rev-vdW-DF2": 605.7, "optB86b-vdW": 612.7, "LDA": 536.6, "HSE06-D3(BJ)": 614.7}, "upward_force_left_on_the_upper_layer_eV_per_A_per_cell": {"HSE06-D3(BJ)": -0.089}, "electrons_moved_up_1e12_per_cm2": {"r²SCAN+rVV10": [0.94]}, "shear_mode_of_rigid_layers_per_cm": {"r²SCAN+rVV10": 14.2, "rev-vdW-DF2": 13.9, "optB86b-vdW": 14.0, "LDA": 14.7}, "breathing_mode_of_rigid_layers_per_cm": {"r²SCAN+rVV10": 27.9, "rev-vdW-DF2": 28.1, "optB86b-vdW": 28.3, "LDA": 29.1}, "gap_eV": {"r²SCAN+rVV10": 0.923, "rev-vdW-DF2": 0.461, "optB86b-vdW": 0.476, "LDA": 0.436, "HSE06": 1.326}, "valence_and_conduction_edges_against_the_vacuum_above_eV": {"r²SCAN+rVV10": [-6.109, -5.186], "rev-vdW-DF2": [-5.914, -5.453], "optB86b-vdW": [-5.859, -5.383], "LDA": [-5.913, -5.477], "HSE06": [-6.304, -4.978]}, "their_places": {"r²SCAN+rVV10": ["Γ, with 100% and 0% on the layers from the bottom", "M, with 20% and 80% on the layers from the bottom"], "rev-vdW-DF2 with spin–orbit coupling": ["Γ, with 100% and 0% on the layers from the bottom", "M, with 22% and 78% on the layers from the bottom"], "HSE06": ["0.04 of the way from Γ to M, with 100% and 0% on the layers from the bottom", "M, with 19% and 81% on the layers from the bottom"]}}, "bridge": {"sites": "midway between the hollows", "energy_over_the_first_hollow_meV_per_cell": {"r²SCAN+rVV10": 22.03, "LDA": 37.13, "HSE06-D3(BJ)": 35.41}, "spacing_A": {"r²SCAN+rVV10": 3.256, "LDA": 2.982}, "potential's_step_mV": {"r²SCAN+rVV10": 562.7, "LDA": 499.2, "HSE06-D3(BJ)": 609.8}, "upward_force_left_on_the_upper_layer_eV_per_A_per_cell": {"HSE06-D3(BJ)": -0.089}}, "eclipsed": {"sites": "AbC CaB", "energy_over_the_first_hollow_meV_per_cell": {"r²SCAN+rVV10": 79.14, "optB86b-vdW": 92.33, "LDA": 92.63, "HSE06-D3(BJ)": 126.51}, "spacing_A": {"r²SCAN+rVV10": 3.822, "rev-vdW-DF2": 3.713, "optB86b-vdW": 3.709, "LDA": 3.648}, "potential's_step_mV": {"r²SCAN+rVV10": 611.6, "rev-vdW-DF2": 649.1, "optB86b-vdW": 656.4, "LDA": 584.7, "HSE06-D3(BJ)": 651.8}, "upward_force_left_on_the_upper_layer_eV_per_A_per_cell": {"HSE06-D3(BJ)": -0.07}}}, "sliding_between_the_hollows": {"change_in_the_step_from_the_first_to_the_second_mV": {"r²SCAN+rVV10": 49.2, "rev-vdW-DF2": 90.4, "optB86b-vdW": 88.2, "LDA": 97.3, "HSE06-D3(BJ)": 35.0}, "half_the_change_in_polarisation_pC_per_m": {"r²SCAN+rVV10": 0.218, "rev-vdW-DF2": 0.4, "optB86b-vdW": 0.391, "LDA": 0.431, "HSE06-D3(BJ)": 0.155}, "methods_agree_on_that_change's_sign": "yes", "methods_agree_on_the_lower_hollow": "yes", "barrier_from_the_lower_hollow_meV_per_cell": {"r²SCAN+rVV10": 22.73, "LDA": 41.26}, "barrier_from_the_lower_hollow_meV_per_A2": {"r²SCAN+rVV10": 1.88, "LDA": 3.488}, "barrier_from_the_higher_hollow_meV_per_cell": {"r²SCAN+rVV10": 10.02, "LDA": 6.23}, "largest_shear_stress_out_of_the_lower_hollow_MPa": {"r²SCAN+rVV10": 391.0, "optB86b-vdW": 502.0, "LDA": 649.0}}, "r²SCAN+rVV10_along_the_long_diagonal": {"shift_from_the_eclipsed_stacking_A": [0.0, 1.079, 2.157, 2.696, 3.236, 3.775, 4.314, 5.393], "energy_meV_per_cell": [79.14, 51.75, 0.0, 11.04, 22.03, 19.56, 12.7, 54.13], "spacing_A": [3.822, 3.518, 3.085, 3.165, 3.256, 3.228, 3.182, 3.545], "potential's_step_mV": [611.6, 585.9, 525.7, 540.4, 562.7, 573.4, 574.9, 596.3]}, "r²SCAN+rVV10_structure_in_the_first_hollow": {"cell_A": [[3.2357, -1.8681, 0.0], [3.2357, 1.8681, 0.0], [0.0, 0.0, 24.0]], "fractional_positions": {"S": "0.0000 0.0000 0.3087; 0.0000 0.0000 0.5643", "Sn": "0.3333 0.3333 0.3690; 0.3333 0.3333 0.6246", "Se": "0.6667 0.6667 0.4357; 0.6667 0.6667 0.6913"}}, "run_times": ["r²SCAN+rVV10 relaxation in VASP, 6 runs (3 to 6 atoms): 120 to 938 s each on 8 vCPUs (AMD EPYC).", "r²SCAN+rVV10 relaxation in VASP, 6 runs (6 atoms): 312 to 641 s each on 16 vCPUs (AMD EPYC).", "r²SCAN+rVV10 single point and bands in VASP, 2 runs (6 atoms): 142 to 159 s each on 16 vCPUs (AMD EPYC, Intel Xeon).", "r²SCAN+rVV10 single points in VASP, 2 runs (6 atoms): 469 to 648 s each on 8 vCPUs (AMD EPYC).", "rev-vdW-DF2 relaxation in VASP, 10 runs (3 to 6 atoms): 70 to 367 s each on 8 vCPUs (AMD EPYC, Intel Xeon).", "rev-vdW-DF2 single point and bands in VASP, 2 runs (6 atoms): 92 to 125 s each on 8 vCPUs (AMD EPYC).", "rev-vdW-DF2 single point and bands with spin–orbit coupling in VASP, 2 runs (6 atoms): 304 to 314 s each on 16 vCPUs (AMD EPYC).", "rev-vdW-DF2 single points in VASP, 2 runs (6 atoms): 265 to 326 s each on 8 vCPUs (AMD EPYC, Intel Xeon).", "optB86b-vdW relaxation in VASP, 10 runs (3 to 6 atoms): 31 to 278 s each on 8 vCPUs (AMD EPYC).", "optB86b-vdW single point and bands in VASP, 2 runs (6 atoms): 137 to 140 s each on 8 vCPUs (AMD EPYC).", "optB86b-vdW single points in VASP, 2 runs (6 atoms): 163 to 306 s each on 8 vCPUs (AMD EPYC).", "LDA relaxation in VASP, 10 runs (3 to 6 atoms): 21 to 267 s each on 8 vCPUs (AMD EPYC, Intel Xeon).", "LDA single point and bands in VASP, 2 runs (6 atoms): 73 to 108 s each on 8 vCPUs (AMD EPYC).", "LDA single points in VASP, 2 runs (6 atoms): 188 to 206 s each on 8 vCPUs (AMD EPYC).", "HSE06-D3(BJ) single point in VASP, 4 runs (6 atoms): 725 to 1,574 s each on 32 vCPUs (AMD EPYC, Intel Xeon).", "r²SCAN+rVV10 single points with spin in VASP, 2 runs (6 atoms): 295 to 410 s each on 8 vCPUs (AMD EPYC).", "r²SCAN+rVV10 single points of the layers, together and alone, in VASP, 2 runs (6 atoms): 257 to 286 s each on 8 vCPUs (AMD EPYC)."]}